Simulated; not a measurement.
{"formula": "RbBe2P3O10", "space_group": "C2/c", "property": "point defect", "of": {"defect": "O vacancy", "site": ["O", "8f", 0.1955, 0.115, 0.6018]}, "method": {"name": "DD-RSH-CAM supercell at one k-point, with the atoms held where r²SCAN left them after a search in PBEsol, and corrected for its size", "program": "VASP 6.6.1, with our DFT code for the band gap and the permittivities, and pydefect 0.10.1 for the correction", "known_error": "Seven anion vacancies' levels were 0.2 eV from measured ones on average."}, "notes": ["Charges from +2 to 0 were calculated, in a supercell of 128 atoms whose images lie 12.2 Å apart. There, at one mean-value k-point, away from Γ, VASP relaxed ten defect structures with PBEsol, and then, with r²SCAN, the best at each charge that the defect held. A relaxation stops, often at its first step in the second functional, once it is predicted to gain under 4 meV more in the first or 8 meV in the second, and that gain is counted. One that runs out of steps may have up to 50 meV left. The size correction (after Kumagai and Oba) uses a static permittivity of 4.7 to 6.1 by axis. Of three sites it is on the one that is lowest at a charge of +2, by 0.84 and 2.53 eV in PBEsol. Its other charges were started only there, and on another site its levels may differ. Of the five sites that O has, only three were calculated.", "Only the nearest neighbours are listed, so longer bonds may be left out.", "In our tests on nine oxides of Zn, Cd or main-group metals, DD-RSH-CAM's gap was always wider than the measured one, by 0.7 eV on average. So this gap may be too wide, and levels may lie nearer one edge or both than is given.", "The remaining notes are on the crystal's structure and ground state.", "The gap in r²SCAN is typically 20 to 30% too narrow, by our tests."], "caution": "Some of these results are doubtful; see the notes after them.", "structure": {"cell": {"a": 12.213, "b": 8.715, "c": 8.956, "beta": 117.4}, "sites": [["Rb", "4e", 0, 0.2001, 0.25], ["Be", "8f", 0.2438, 0.0438, 0.0623], ["P", "4e", 0, 0.6188, 0.25], ["P", "8f", 0.1828, 0.1849, 0.7467], ["O", "8f", 0.0486, 0.2709, 0.6523], ["O", "8f", 0.106, 0.4727, 0.8763], ["O", "8f", 0.1707, 0.0675, 0.8625], ["O", "8f", 0.1955, 0.115, 0.6018], ["O", "8f", 0.2246, 0.1893, 0.1629]], "relaxed_in": "r²SCAN", "starting_structure": "a measured one from the Crystallography Open Database"}, "values": {"host_band_gap_eV": 10.8, "stable_charges": [2, 0], "further_charges_may_be_stable": true, "transition_levels": [{"charges": "+2/0", "above_valence_band_eV": 4.65, "below_conduction_band_eV": 6.16}]}, "ground_state": {"method": "r²SCAN", "program": "our DFT code", "energy_above_hull_meV_per_atom": 0, "magnetic_order": "none"}, "notes_on_the_results": {"notes": ["VASP then ran DD-RSH-CAM on three of the defect's structures and on the perfect cell, with the atoms held. Those are the states that were stable in r²SCAN or might become so, and the hybrid hasn't tested any other charge. The valence-band top is the perfect cell's highest level, moved by r²SCAN's step from its k-point to the true top, and the gap of 10.8 eV is DD-RSH-CAM's by our DFT code. DD-RSH-CAM's share of exact exchange falls from 100% at short range to 44% at long range, which is the inverse of the crystal's electronic permittivity, and is half way between at 0.3 Å.", "As the Fermi level rises through the gap, the defect's charge goes from +2 to 0. (+2/0) lies 4.65 eV above the valence-band top and 6.16 eV below the conduction-band bottom. It takes more than one electron at once (negative U), and there the charge +1 lies 0.20 eV higher. No negative state was found to be stable in the gap.", "Counting from the valence-band top, the study from r²SCAN's energies, in HSE06's gap of 7.6 eV, has (+2/0) at 2.32 eV. That puts (+2/0) 5.27 eV below HSE06's conduction-band bottom.", "At a charge of +2, one P atom nearby moves 1.1 Å away from the site, and then has 4 O at 1.49 to 1.64 Å. At a charge of 0, its nearest P (at first 1.50 Å away) moves about 0.25 Å inwards, and its nearest Be (at first 1.61 Å away) moves about 0.05 Å inwards.", "At a charge of +2, DD-RSH-CAM leaves a force of 1.4 eV/Å, net of any in the perfect cell, on an atom, so that state might gain up to some tenths of an eV by relaxing.", "No run was made at a negative charge, since the search stops where PBEsol shows no level of the defect's own for more electrons, so such a state isn't ruled out."]}, "run_times": {"this_property": ["Our DFT code, r²SCAN DFPT permittivity and Born charges with their ground state (32 atoms, 3×3×3 k-mesh, further k-points of its own for the field's response): 19 s on 16 vCPUs (AMD EPYC).", "Our DFT code, RPA@r²SCAN dielectric matrix at one q-point with its ground state (32 atoms, 1 k-point, 1,765 empty bands, 150 eV screening cutoff): 73 s on 16 vCPUs (Intel Xeon).", "Our DFT code, DD-RSH-CAM single point (32 atoms, 16 k-points): 2.8 min on 16 vCPUs (Intel Xeon).", "Our DFT code, DD-RSH-CAM's screened stand-in single point with band energies (32 atoms, 16 k-points, bands at 1 k-point): 67 s on 16 vCPUs (AMD EPYC).", "Our DFT code, r²SCAN single point (32 atoms, 3×3×3 k-mesh): 12 s on 4 vCPUs (AMD EPYC).", "Our DFT code, HSE06 single point with band energies (32 atoms, 16 k-points, bands at 1 k-point): 68 s on 16 vCPUs (AMD EPYC).", "Our DFT code, r²SCAN single point with band energies (32 atoms, 48 k-points, bands at 4 k-points): 10 s on 16 vCPUs (AMD EPYC).", "Our DFT code, r²SCAN DFPT Γ-point phonons, permittivity and Born charges with their ground state (32 atoms, 3×3×3 k-mesh, further k-points of its own for the field's response): 52 s on 16 vCPUs (AMD EPYC).", "pydefect, finite-size charge corrections, 10 runs: 3 to 6 s each on 4 vCPUs, summing to 37 s.", "Its runs, timed or not, include those on the perfect crystal, and the semilocal search for the defect's structures."]}}